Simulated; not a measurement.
{"formula": "La2YCBi", "space_group": "P4/mmm", "property": "relaxed structure and formation energy", "method": {"name": "r²SCAN+rVV10", "program": "our DFT code"}, "notes": ["A learned potential took the relaxation's first steps, and DFT finished it. No distortion of lower symmetry was looked for, except any that an order of spins or orbitals brings, so the crystal may be unstable against one.", "The values with spin–orbit coupling rest on a further run, with no atom moved. All the others leave it out. In our tests on six compounds, our DFT code and VASP differed by 0.01 eV per atom on average in the coupling's effect on the formation energy.", "The hull is built from a list of measured and predicted phases of these elements, in the same method. Most of those were relaxed by a learned potential and then loosely by DFT, which in a few left the potential's cell as it was.", "In our tests the cohesive energies of 22 transition metals missed by 0.4 eV per atom on average, and a compound carries its elements' errors in proportion.", "Without spin–orbit coupling, which lowers free atoms of Tl, Pb, Bi and Po, the cohesive energy is too high.", "The states at the Fermi level are averaged over about 0.1 eV.", "Our list of phases has no other structure of this formula, so none was compared."], "values": {"formation_energy_eV_per_atom": -0.65, "energy_above_hull_meV_per_atom": 99, "cohesive_energy_eV_per_atom": 5.26, "band_gap_eV": 0.0, "states_at_fermi_level_per_eV_per_atom": 0.65, "unenhanced_sommerfeld_coefficient_mJ_per_K2_per_mol_of_atoms": 1.53, "density_g_per_cm3": 7.3, "volume_Å3_per_atom": 26.74, "magnetic_order": "none", "formation_energy_with_spin_orbit_eV_per_atom": -0.634, "band_gap_with_spin_orbit_eV": 0.0, "states_at_fermi_level_with_spin_orbit_per_eV_per_atom": 0.65, "dimensions_of_bonding": 3, "is_polar": false, "nearest_neighbours_Å": {"Y–C": 2.45, "La–C": 2.61, "La–Bi": 3.58}, "neighbours": {"La": "2 C at 2.61 Å (180° apart), 4 Y at 3.58 Å, 4 Bi at 3.58 Å and 4 La at 3.69 Å", "Y": "2 C at 2.45 Å (180° apart), 8 La at 3.58 Å and 4 Bi at 3.69 Å", "C": "2 Y at 2.45 Å and 4 La at 2.61 Å [CY₂La₄ octahedron]", "Bi": "8 La at 3.58 Å and 4 Y at 3.69 Å [cuboctahedron]"}, "lowest_mixture_of_other_formulas": [{"formula": "La2Bi", "space_group": "I4/mmm", "share_of_atoms": 0.6, "formation_energy_eV_per_atom": -0.93, "structure_is_from": "the Materials Project"}, {"formula": "Y3C4", "space_group": "P4/mnc", "share_of_atoms": 0.28, "formation_energy_eV_per_atom": -0.499, "structure_is_from": "the Materials Project"}, {"formula": "Y2C", "space_group": "R-3m", "share_of_atoms": 0.12, "formation_energy_eV_per_atom": -0.428, "structure_is_from": "the Materials Project"}], "energy_above_that_mixture_meV_per_atom": 99}, "structure": {"cell": {"a": 5.219, "c": 4.909}, "sites": [["La", "2e", 0, 0.5, 0.5], ["Y", "1a", 0, 0, 0], ["C", "1b", 0, 0, 0.5], ["Bi", "1c", 0.5, 0.5, 0]], "relaxed_in": "r²SCAN+rVV10", "before_relaxation": {"source": "a calculated one from the Alexandria database", "space_group": "P4/mmm", "cell": {"a": 5.243, "c": 4.946}, "sites": [["La", "2e", 0, 0.5, 0.5], ["Y", "1a", 0, 0, 0], ["C", "1b", 0, 0, 0.5], ["Bi", "1c", 0.5, 0.5, 0]]}}, "notes_on_the_results": {"notes": ["The formation energy is relative to double hcp La, hcp Y (ferromagnetic in r²SCAN+rVV10, unlike the real metal; the moments lower that metal by about 40 meV per Y atom), graphite and rhombohedral Bi.", "No lower state came from starting with parallel or opposed spins. The first, coarse run had moments, which died in the relaxation."], "on_the_method": {"known_error": "On compounds with a large volume per atom in our tests, it missed measured formation enthalpies by 0.06 eV per atom and volumes by 1.7% on average. Its competing phases and elements may have used any of our builds. Put on one zero, their energies agreed within 0.13 meV per atom in nine of ten, but about one magnetic run in fifty ended in another state."}}, "run_times": {"relaxation_and_ground_state": ["The learned potential PET-MAD, first guess at the structure, which DFT may not use (5 atoms): 13 s on 4 vCPUs (AMD EPYC).", "Our DFT code, r²SCAN+rVV10 single point, 10 runs: from 6 s (5 atoms, 256 k-points, light settings) to 23 s (10 atoms, 128 k-points, spin-polarised, light settings) on 4 vCPUs, summing to 2.1 min.", "Our DFT code, r²SCAN+rVV10 single point (10 atoms, 5×5×5 k-mesh, spin-polarised, light settings): 10 s on 16 vCPUs (Intel Xeon).", "Our DFT code, r²SCAN+rVV10 relaxation, 2 runs (5 atoms, 288 k-points, spin-polarised, 4 steps): 9 to 12 s each on 16 vCPUs (AMD EPYC).", "Our DFT code, r²SCAN+rVV10 single point with band energies (5 atoms, 320 k-points, bands at 168 k-points): 16 s on 4 vCPUs (AMD EPYC).", "Our DFT code, r²SCAN+rVV10 single point with density of states (5 atoms, 128 k-points, 1,024-point k-mesh for the density of states): 12 s on 4 vCPUs (AMD EPYC).", "Our DFT code, r²SCAN+rVV10+SOC single point with density of states (5 atoms, 128 k-points, 1,024-point k-mesh for the density of states): 12 s on 16 vCPUs (AMD EPYC).", "Together these used 23 vCPU-minutes."]}}